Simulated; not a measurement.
{"formula": "Au2SeS", "space_group": "Cm", "property": "phonon spectrum", "method": {"name": "harmonic phonons by finite displacements in r²SCAN+rVV10", "program": "The DFT code for the forces and phonopy 4.13 for the interpolation, with our own scripts for the force constants and sums", "known_error": "In our tests of r²SCAN on insulators without moments, the highest optical frequency at Γ, without any longitudinal shift, was typically 1.3% from the measured one (91 crystals) and the entropy at 298 K 1.2% (62), with nine in ten within about 6 and 4%, but one soft polar mode was 30% too low."}, "notes": ["The force constants are from frozen waves at 6 distinct wavevectors, on a superlattice that is at least 7 Å across.", "The LO–TO splitting is from Born charges and ε∞ found by perturbation theory with r²SCAN.", "The optical frequencies at Γ are without the shift of the longitudinal modes.", "The sums over the modes are given whether or not the crystal survives to each temperature, and leave out anharmonicity and thermal expansion.", "An instability between the calculated wavevectors could be missed, as could a weak one to a uniform strain.", "The Debye temperature is that of a Debye spectrum with the same mean frequency, and can lie far from the usual one, which rests on the sound waves.", "The dispersion's lines are in the reciprocal axes of the conventional cell, and run from Γ up to the wave that doubles the primitive cell. A point with * is interpolated, which is least sure for the lowest branches, and can make a real mode imaginary. At ζ = 0 the longitudinal modes have their shift for that direction. On a superlattice under 10 Å across, a low mode with * can be off by half or more, as one was in our test of HfVGe.", "Wavevectors q are in the reciprocal axes of the conventional cell.", "The values leave out spin–orbit coupling."], "caution": "Some of these results are doubtful; see the notes after them.", "structure": {"cell": {"a": 8.284, "b": 3.59, "c": 6.262, "beta": 104.91}, "sites": [["Au", "2a", 0, 0, 0], ["Au", "2a", 0.4996, 0, 0.4857], ["Se", "2a", 0.1581, 0, 0.7236], ["S", "2a", 0.8529, 0, 0.2667]], "relaxed_in": "r²SCAN+rVV10", "starting_structure": "a calculated one from the Open Quantum Materials Database"}, "values": {"has_imaginary_modes": false, "highest_frequency_cm-1": 340, "optical_frequencies_at_gamma_cm-1": [58, 71, 113, 196, 197, 226, 295, 296, 336], "highest_longitudinal_frequency_at_gamma_cm-1": 338, "frequencies_at_zone_boundary_cm-1": {"q = (1, 0, 1/2)": [21, 30, 35, 52, 60, 79, 205, 214, 227, 298, 304, 338], "q = (1, 0, 0)": [24, 35, 49, 61, 73, 108, 195, 204, 220, 303, 304, 338], "q = (0, 0, 1/2)": [32, 32, 35, 56, 67, 81, 203, 206, 227, 296, 300, 340], "q = (1/2, 1/2, 1/2)": [33, 46, 74, 78, 102, 133, 186, 212, 219, 280, 318, 329], "q = (1/2, 1/2, 0)": [35, 46, 62, 77, 92, 127, 195, 219, 221, 280, 319, 331]}, "dispersion_cm-1": {"(ζ, 0, 0)": {"ζ = 0": [0, 0, 0, 58, 71, 113, 196, 197, 226, 295, 297, 336], "ζ = 1/4*": [10, 13, 19, 58, 71, 112, 197, 197, 225, 296, 298, 336], "ζ = 1/2*": [17, 24, 35, 59, 72, 110, 196, 200, 223, 299, 300, 337], "ζ = 3/4*": [22, 32, 45, 60, 73, 109, 195, 203, 221, 302, 303, 337], "ζ = 1": [24, 35, 49, 61, 73, 108, 195, 204, 220, 303, 304, 338]}, "(0, ζ, 0)": {"ζ = 0": [0, 0, 0, 58, 71, 113, 196, 198, 226, 296, 309, 336], "ζ = 1/4*": [16, 42, 48, 65, 103, 104, 194, 208, 221, 289, 315, 333], "ζ = 1/2*": [35, 46, 61, 77, 92, 126, 196, 219, 221, 280, 320, 331], "ζ = 3/4*": [45, 45, 49, 64, 99, 102, 202, 213, 220, 293, 313, 333], "ζ = 1": [24, 35, 49, 61, 73, 108, 195, 204, 220, 303, 304, 338]}, "(0, 0, ζ)": {"ζ = 0": [0, 0, 0, 58, 71, 113, 196, 197, 226, 295, 297, 337], "ζ = 1/8*": [10, 10, 16, 57, 69, 110, 197, 198, 226, 296, 297, 338], "ζ = 1/4*": [19, 20, 30, 55, 64, 101, 200, 201, 227, 296, 298, 339], "ζ = 3/8*": [27, 28, 37, 59, 59, 90, 202, 204, 227, 296, 299, 339], "ζ = 1/2": [32, 32, 35, 56, 67, 81, 203, 206, 227, 296, 300, 340]}}, "density_of_states": {"bin_width_cm-1": 20, "percent_of_modes": [1, 10, 14, 11, 7, 4, 3, 0, 0, 6, 13, 5, 0, 0, 8, 9, 8]}, "mean_frequency_cm-1": 163, "mean_frequency_by_element_cm-1": {"Au": 93, "Se": 177, "S": 287}, "debye_temperature_of_the_mean_frequency_K": 312, "widest_gap_cm-1": 53, "branch_groups": [{"branches": 6, "range_cm-1": [0, 133], "kinetic_energy_percent": {"Au": 84, "Se": 12}}, {"branches": 3, "range_cm-1": [186, 227], "kinetic_energy_percent": {"Se": 74, "Au": 20}}, {"branches": 2, "range_cm-1": [280, 320], "kinetic_energy_percent": {"S": 85, "Au": 13}}, {"branches": 1, "range_cm-1": [329, 340], "kinetic_energy_percent": {"S": 90}}], "zero_point_energy_meV_per_atom": 30.2, "vibrational_free_energy_meV_per_atom": {"50 K": 29, "100 K": 22, "200 K": -3, "298 K": -38, "600 K": -189, "1000 K": -449}, "vibrational_entropy_J_per_K_mol_atoms": {"50 K": 8.0, "100 K": 16.9, "200 K": 30.1, "298 K": 39.1, "600 K": 55.8, "1000 K": 68.4}, "isochoric_heat_capacity_J_per_K_mol_atoms": {"50 K": 9.9, "100 K": 16.0, "200 K": 21.6, "298 K": 23.3, "600 K": 24.5, "1000 K": 24.8}, "isochoric_specific_heat_at_298_K_J_per_g_K": 0.184, "mean_on_site_force_constant_N_per_m": {"Au": 166, "Se": 165, "S": 165}, "rms_displacement_along_one_axis_at_298_K_Å": {"Au": 0.123, "Se": 0.117, "S": 0.118}, "rms_displacement_along_one_axis_at_0_K_Å": {"Au": 0.038, "Se": 0.042, "S": 0.05}, "rms_displacement_by_axis_at_298_K_Å": {"Au": {"a": 0.137, "b": 0.121, "c": 0.109}, "Se": {"a": 0.129, "b": 0.104, "c": 0.118}, "S": {"a": 0.131, "b": 0.107, "c": 0.118}}}, "ground_state": {"method": "r²SCAN+rVV10", "program": "dft", "energy_above_hull_meV_per_atom": 4, "magnetic_order": "none"}, "notes_on_the_results": {"notes": ["The zone's boundary is listed only where a wave doubles the cell. The softest mode there has 65% of its kinetic energy on Au and 25% on Se, and moves the atoms mostly along b.", "The displacements are rough, since they rest on long waves that slide layers, chains or molecules past one another.", "The remaining notes are on the crystal's structure and ground state.", "In r²SCAN+rVV10, a gap as narrow as this crystal's is often half the real one, or less."]}, "run_times": {"this_property": ["r²SCAN+rVV10 single point, 65 runs: from 11 s (4 atoms, 720 k-points) to 27 s (8 atoms, 360 k-points) on 16 vCPUs, summing to 20 min.", "r²SCAN DFPT permittivity and Born charges with their ground state (4 atoms, 240 k-points, further k-points of its own for the field's response): 25 s on 16 vCPUs (AMD EPYC).", "phonopy, phonon spectrum and thermal properties from given force constants (4 atoms): 2 s on 4 vCPUs (AMD EPYC).", "phonopy, phonon density of states from given force constants (4 atoms): 2 s on 4 vCPUs (AMD EPYC).", "phonopy, phonon dispersion from given force constants (4 atoms): 1 s on 4 vCPUs (AMD EPYC).", "Together these used 5.3 vCPU-hours."]}}